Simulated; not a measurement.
{"formula": "V5Ni4Pd", "space_group": "P4/mmm", "property": "plasma frequency and Fermi velocity", "method": {"name": "r²SCAN", "program": "The DFT code and BoltzTraP2 26.3.1", "known_error": "In our tests on 28 metals, its plasma frequencies missed the measured ones by 13% in the median and were mostly too high, most of all in the magnets Fe and FeSn, at 1.7 and 2.6 times the measured."}, "notes": ["BoltzTraP2 interpolated the bands from 1404 irreducible k-points. The sums over the Fermi surface are at 300 K, without spin–orbit coupling. The plasma frequency is Drude's, unscreened. All electrons are taken to have one mean free path λ, which isn't calculated. Correlations that make electrons heavier are left out.", "These are the figures of the magnetic order that is given, and can change much with that order."], "caution": "The crystal's structure or ground state is in some doubt; see the notes after the results.", "structure": {"cell": {"a": 2.559, "c": 18.605}, "sites": [["V", "1a", 0, 0, 0], ["V", "2g", 0, 0, 0.1953], ["V", "2g", 0, 0, 0.3902], ["Ni", "2h", 0.5, 0.5, 0.0978], ["Ni", "2h", 0.5, 0.5, 0.2937], ["Pd", "1d", 0.5, 0.5, 0.5]], "relaxed_in": "r²SCAN", "starting_structure": "a calculated one from the Alexandria database"}, "values": {"plasma_frequency_eV": 3.74, "rms_fermi_velocity_1e5_m_per_s": 2.85, "resistivity_times_mean_free_path_1e-16_ohm_m2": 11.3, "lowest_plasma_frequency_eV": 3.71, "highest_plasma_frequency_eV": 3.8, "resistivity_times_mean_free_path_along_best_axis_1e-16_ohm_m2": 10.6, "resistivity_times_mean_free_path_along_worst_axis_1e-16_ohm_m2": 11.7}, "ground_state": {"method": "r²SCAN", "program": "dft", "energy_above_hull_meV_per_atom": 51, "magnetic_order": "antiferromagnetic"}, "notes_on_the_results": {"notes": ["The plasma frequency is 3.71 eV in the ab plane and 3.80 along c, with a root mean square of 3.74. On their own k-mesh, these sums have 0.81 states per eV and atom at the Fermi level.", "The resistivity times λ is 11.7 × 10⁻¹⁶ Ω m² in the ab plane and 10.6 along c, with a harmonic mean of 11.3.", "The remaining notes are on the crystal's structure and ground state.", "DFT often gives a metal weak moments that the real one lacks, so this one's may not be real."]}, "run_times": {"this_property": ["r²SCAN single point with band energies, 20 runs (20 atoms, 392 k-points, spin-polarised): from 50 s (bands at 108 k-points) to 2.4 min (bands at 160 k-points) on 16 vCPUs, summing to 27 min.", "BoltzTraP2, band interpolation and Boltzmann transport, 5 runs (20 atoms, 40 bands): from 7 s (45 irreducible k-points) to 25 s (1,404 irreducible k-points) on 4 vCPUs (Intel Xeon), summing to 57 s.", "Together these used 7.2 vCPU-hours."]}}